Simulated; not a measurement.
{"material": "amorphous SiO₂/largely crystalline HfO₂ with an oxide layer of 75% Ce and 25% Sc", "family": "dipole layers between amorphous silica and largely crystalline hafnia", "design": {"dopant": "Ce", "codopant": "Sc", "share": 25}, "added_cations_1e14_per_cm2": {"Ce": 5.44, "Sc": 1.81}, "method": "Learned potentials made this structure. NEP89 quenched the two films, and PET-MAD relaxed them, and then, with every mass set to 25 u, melted the middle of the stack at 5000 K, held it at 3200 K for 4.5 ps, cooled it to 1400 K in 9 ps and then to 100 K, and relaxed it. r²SCAN at 500 eV (PAW, Γ point, dipole correction) then relaxed it for up to 12 steps, towards 0.12 eV/Å. Atoms tagged 0 stayed where the potentials put them, and those tagged 2 moved as one body. The undoped stacks' and crystalline oxides' values were calculated beforehand in the DFT code, with the same PAW files. A threshold shift is the vacuum step of a blank, which is the same stack with a layer of HfO₂, less this stack's.", "check_against_measurements": "This method missed its check: for six elements, differences between mean shifts were 0.32 V off, where 0.25 was allowed and predicting no change gives 0.44. That supports a large change's direction, and not its size. The other quantities are unchecked. No measured shift was compared for Ce. Measured with Sc alone, in other stacks: −0.05 V for a whole film of its oxide, with fixed charge taken out (Adachi et al., ECS Transactions 11(4), 157, 2007).", "limits": "There is no silicon channel, gate metal or fixed charge, and the layer was put at the interface by hand. The potentials have no explicit long-range electrostatics. PET-MAD's energies favour large dipoles more than r²SCAN's do, so it probably exaggerates differences between layers. The slab's free faces can set its gap. The melt's height is fixed by an assumed volume for each oxide, which the added thickness mostly repeats.", "note": "This is one small glass. Its step scatters from glass to glass by 0.6 to 1.2 V, depending on the layer, so only the mean of many is a prediction. A state's shares are as the DFT code divides it among the atoms, and another division would give other shares.", "zero_of_the_shifts": "The blank only adds HfO₂ to HfO₂, which should shift nothing, yet its vacuum step lies 0.26 ± 0.05 V from that of the stack with no layer, for an unknown cause. So the zero of these shifts is unsure by about that much, and those from the blank were mostly more negative than the measured ones.", "threshold_shift_of_all_cells_V": {"mean": -0.376, "standard_error": 0.057, "cells": 125, "mean_from_the_stack_with_no_layer": -0.111}, "r2SCAN": {"vacuum_step_hafnia_less_silica_eV": -1.709, "slab_gap_eV": 1.638, "highest_filled_state_shares": {"O": 0.83, "Si": 0.0, "Hf": 0.01, "Ce": 0.14, "Sc": 0.02}, "lowest_empty_state_shares": {"O": 0.05, "Si": 0.0, "Hf": 0.0, "Ce": 0.94, "Sc": 0.0}, "threshold_shift_V": 0.433, "largest_force_left_eV_per_angstrom": 0.104, "dopants": {"Ce": {"effective_coordination_number": 4.82, "oxygen_bond_angstrom": 2.204, "share_of_its_oxygens_on_Si": 0.3, "share_of_its_oxygens_on_Hf": 0.52}, "Sc": {"effective_coordination_number": 4.29, "oxygen_bond_angstrom": 2.024, "share_of_its_oxygens_on_Si": 0.44, "share_of_its_oxygens_on_Hf": 0.33}}, "Si_O_Si_bridges": 41, "oxygens_on_one_Si": 14, "O_O_bonds": 0}, "structure_from_the_learned_potentials": {"cell_angstrom": [10.5, 10.5, 29.0], "elements": "O O O O O O Si O Si Si Si O O O O O Si Si Si O O O O O O Si Si Si O O O Si O O O O Si O O O O Si O O O O Si Si O O Si Si O O Si O O O O O Si Si Si Si O O O Si O O O Si O O Hf O O Hf Hf Hf O O O Hf O O O O Hf O O O Hf O O Hf O O O O Hf O Hf O O Hf O O O O O O Hf Hf Hf O Hf Hf O O O Hf Hf O Hf O O O Hf O Hf O O O O O O O O Hf Hf O O Hf Ce O O O O O Ce Sc Ce O Ce O O O O O Sc O O Ce O O Ce", "tags": "01000110010010111010110110011101111010000110111101110000110000011010101022221112112112212212212122211122122221112211111112221112121121212122221111111111111111111111111", "positions_angstrom": [[2.609, 7.785, 8.061], [5.704, 5.425, 11.497], [5.663, 5.964, 8.278], [4.306, 8.141, 6.112], [8.296, 1.01, 5.949], [9.582, 8.329, 13.882], [0.203, 1.012, 19.343], [8.242, 5.737, 7.272], [5.286, 4.387, 8.211], [9.841, 4.654, 11.797], [10.488, 8.053, 6.226], [6.395, 3.799, 7.202], [5.446, 4.288, 14.329], [2.153, 3.563, 5.492], [5.144, 3.674, 9.638], [1.353, 10.484, 9.59], [2.267, 4.324, 12.735], [8.825, 5.439, 5.786], [1.267, 7.223, 8.829], [3.838, 4.085, 7.549], [5.261, 0.458, 10.389], [3.188, 4.497, 11.407], [0.274, 1.742, 5.782], [6.912, 5.264, 16.529], [5.814, 8.465, 11.095], [6.728, 1.001, 6.279], [0.624, 3.317, 6.027], [4.799, 9.732, 11.41], [7.65, 7.065, 9.571], [9.594, 0.909, 10.665], [6.477, 1.127, 7.907], [5.993, 0.049, 9.011], [1.544, 1.471, 18.519], [7.336, 9.707, 9.447], [5.196, 2.953, 12.126], [6.797, 8.0, 7.296], [0.564, 4.109, 9.139], [1.538, 8.068, 5.708], [9.853, 0.628, 7.977], [2.889, 5.972, 6.037], [6.051, 10.086, 5.855], [1.723, 9.402, 10.75], [0.836, 2.544, 9.616], [4.785, 4.361, 5.132], [3.302, 9.301, 10.999], [0.746, 3.943, 12.313], [4.708, 2.958, 13.669], [0.124, 1.046, 9.411], [9.567, 6.902, 5.488], [9.851, 4.542, 10.163], [7.285, 8.41, 10.42], [8.792, 7.403, 12.8], [9.976, 4.324, 5.457], [4.895, 9.647, 8.177], [7.15, 6.618, 8.09], [6.222, 2.207, 5.295], [0.943, 9.789, 12.117], [1.332, 5.591, 9.053], [7.487, 4.775, 5.023], [0.604, 3.731, 7.581], [3.409, 4.463, 6.015], [5.507, 8.925, 6.858], [6.265, 3.812, 5.581], [4.784, 4.191, 11.116], [1.199, 7.928, 10.272], [0.049, 7.833, 7.878], [5.532, 7.046, 18.145], [2.859, 7.511, 6.477], [9.888, 6.246, 12.323], [9.984, 9.557, 5.877], [8.525, 9.57, 18.151], [9.77, 0.587, 6.37], [8.956, 3.561, 21.963], [1.963, 8.812, 21.97], [7.206, 10.226, 22.448], [3.706, 1.166, 23.977], [0.252, 4.71, 20.223], [3.702, 0.527, 18.465], [1.985, 3.25, 19.898], [5.458, 2.313, 23.551], [0.18, 7.489, 19.977], [7.197, 9.89, 20.333], [3.711, 8.857, 23.928], [1.655, 10.003, 16.134], [3.048, 3.142, 13.655], [1.959, 6.09, 22.16], [7.209, 6.417, 23.972], [2.042, 4.363, 18.236], [7.207, 4.976, 22.446], [1.958, 3.562, 21.965], [7.261, 1.004, 16.572], [5.461, 3.559, 21.964], [3.707, 10.225, 22.451], [3.667, 4.631, 20.311], [8.957, 8.81, 21.966], [7.302, 5.756, 18.548], [0.209, 6.417, 23.974], [5.456, 0.839, 22.162], [7.208, 1.167, 23.972], [4.592, 8.212, 15.151], [0.187, 5.89, 18.478], [2.215, 9.532, 18.137], [8.957, 2.314, 23.548], [3.709, 3.608, 23.922], [3.518, 0.344, 16.389], [1.96, 7.561, 23.552], [1.958, 0.84, 22.162], [0.207, 1.168, 23.975], [3.71, 6.415, 23.973], [3.681, 9.917, 20.27], [0.202, 8.54, 16.435], [3.892, 3.057, 16.492], [0.208, 10.227, 22.451], [3.708, 4.976, 22.446], [8.88, 8.438, 19.764], [0.211, 10.07, 20.117], [5.415, 3.153, 19.921], [3.772, 5.884, 18.608], [7.215, 2.132, 20.001], [3.644, 2.09, 19.927], [5.452, 9.846, 18.332], [5.459, 7.562, 23.548], [1.958, 2.313, 23.55], [0.207, 8.858, 23.926], [5.509, 8.502, 19.834], [3.793, 5.792, 16.529], [7.258, 4.64, 20.311], [8.958, 0.837, 22.16], [2.017, 8.434, 19.792], [5.456, 8.811, 21.963], [7.195, 0.605, 18.574], [8.947, 6.935, 18.258], [5.459, 6.088, 22.158], [0.244, 2.195, 20.483], [7.205, 8.859, 23.923], [5.326, 1.818, 14.594], [7.208, 3.61, 23.924], [1.997, 6.873, 18.437], [0.205, 3.609, 23.921], [0.208, 4.977, 22.447], [8.958, 7.562, 23.551], [8.959, 6.089, 22.16], [2.11, 8.758, 14.711], [8.942, 3.247, 19.91], [9.665, 0.242, 12.723], [0.126, 0.467, 15.254], [2.156, 5.493, 13.848], [5.455, 1.84, 18.266], [7.514, 6.696, 13.442], [7.192, 7.328, 20.027], [8.763, 9.726, 15.894], [5.7, 6.908, 16.063], [2.397, 4.278, 15.982], [8.96, 4.406, 18.313], [6.01, 3.182, 16.442], [7.041, 8.532, 15.856], [8.037, 0.137, 13.869], [3.809, 7.376, 20.051], [8.549, 3.983, 12.445], [0.579, 5.623, 16.36], [6.872, 4.933, 12.954], [4.9, 10.156, 12.94], [5.468, 4.455, 18.439], [5.349, 10.045, 15.025], [8.441, 8.477, 11.594], [9.285, 1.47, 18.678], [0.855, 7.186, 14.811]]}, "structure_after_r2SCAN": {"cell_angstrom": [10.5, 10.5, 29.0], "elements": "O O O O O O Si O Si Si Si O O O O O Si Si Si O O O O O O Si Si Si O O O Si O O O O Si O O O O Si O O O O Si Si O O Si Si O O Si O O O O O Si Si Si Si O O O Si O O O Si O O Hf O O Hf Hf Hf O O O Hf O O O O Hf O O O Hf O O Hf O O O O Hf O Hf O O Hf O O O O O O Hf Hf Hf O Hf Hf O O O Hf Hf O Hf O O O Hf O Hf O O O O O O O O Hf Hf O O Hf Ce O O O O O Ce Sc Ce O Ce O O O O O Sc O O Ce O O Ce", "tags": "01000110010010111010110110011101111010000110111101110000110000011010101022221112112112212212212122211122122221112211111112221112121121212122221111111111111111111111111", "positions_angstrom": [[2.609, 7.785, 8.061], [5.834, 5.384, 11.49], [5.663, 5.964, 8.278], [4.306, 8.141, 6.112], [8.296, 1.01, 5.949], [9.649, 8.316, 13.877], [0.389, 0.987, 19.341], [8.242, 5.737, 7.272], [5.286, 4.387, 8.211], [9.913, 4.658, 11.81], [10.488, 8.053, 6.226], [6.395, 3.799, 7.202], [5.508, 4.262, 14.324], [2.153, 3.563, 5.492], [5.185, 3.657, 9.63], [1.353, 10.482, 9.585], [2.365, 4.344, 12.725], [8.825, 5.439, 5.786], [1.267, 7.217, 8.822], [3.838, 4.085, 7.549], [5.266, 0.456, 10.379], [3.289, 4.518, 11.407], [0.274, 1.742, 5.782], [7.092, 5.214, 16.475], [5.82, 8.461, 11.098], [6.728, 1.001, 6.279], [0.624, 3.317, 6.027], [4.792, 9.724, 11.378], [7.656, 7.06, 9.571], [9.592, 0.908, 10.641], [6.477, 1.127, 7.907], [6.001, 0.044, 9.005], [1.721, 1.448, 18.5], [7.342, 9.702, 9.456], [5.267, 2.93, 12.12], [6.797, 8.0, 7.296], [0.574, 4.104, 9.137], [1.538, 8.068, 5.708], [9.853, 0.628, 7.977], [2.889, 5.972, 6.037], [6.051, 10.086, 5.855], [1.724, 9.393, 10.732], [0.851, 2.537, 9.611], [4.785, 4.361, 5.132], [3.307, 9.278, 10.956], [0.84, 3.981, 12.31], [4.784, 2.928, 13.666], [0.131, 1.047, 9.396], [9.567, 6.902, 5.488], [9.873, 4.527, 10.182], [7.29, 8.4, 10.422], [8.842, 7.392, 12.811], [9.976, 4.324, 5.457], [4.895, 9.647, 8.177], [7.15, 6.618, 8.09], [6.222, 2.207, 5.295], [0.966, 9.771, 12.113], [1.337, 5.588, 9.054], [7.487, 4.775, 5.023], [0.604, 3.731, 7.581], [3.409, 4.463, 6.015], [5.507, 8.925, 6.858], [6.265, 3.812, 5.581], [4.873, 4.176, 11.113], [1.19, 7.922, 10.267], [0.049, 7.833, 7.878], [5.725, 7.022, 18.116], [2.859, 7.511, 6.477], [9.938, 6.254, 12.305], [9.984, 9.557, 5.877], [8.708, 9.553, 18.123], [9.77, 0.587, 6.37], [9.155, 3.513, 21.933], [2.162, 8.764, 21.94], [7.405, 10.178, 22.418], [3.905, 1.118, 23.947], [0.444, 4.674, 20.19], [3.889, 0.495, 18.456], [2.167, 3.219, 19.869], [5.657, 2.265, 23.521], [0.371, 7.454, 19.936], [7.397, 9.853, 20.304], [3.91, 8.809, 23.898], [1.78, 10.014, 16.156], [3.121, 3.138, 13.64], [2.158, 6.042, 22.13], [7.408, 6.368, 23.942], [2.212, 4.349, 18.21], [7.407, 4.928, 22.417], [2.158, 3.514, 21.936], [7.466, 1.08, 16.578], [5.66, 3.511, 21.934], [3.906, 10.177, 22.421], [3.858, 4.59, 20.276], [9.157, 8.762, 21.936], [7.503, 5.729, 18.506], [0.408, 6.368, 23.944], [5.655, 0.79, 22.132], [7.407, 1.119, 23.943], [4.733, 8.087, 15.015], [0.387, 5.882, 18.452], [2.388, 9.507, 18.129], [9.156, 2.265, 23.518], [3.908, 3.56, 23.892], [3.685, 0.298, 16.378], [2.159, 7.513, 23.522], [2.157, 0.792, 22.132], [0.406, 1.12, 23.945], [3.909, 6.366, 23.943], [3.87, 9.876, 20.243], [0.389, 8.508, 16.398], [4.035, 3.021, 16.492], [0.407, 10.179, 22.421], [3.907, 4.928, 22.416], [9.069, 8.409, 19.73], [0.399, 10.04, 20.101], [5.596, 3.13, 19.888], [3.974, 5.858, 18.589], [7.4, 2.113, 19.967], [3.826, 2.056, 19.896], [5.64, 9.824, 18.314], [5.658, 7.514, 23.518], [2.157, 2.265, 23.52], [0.406, 8.81, 23.896], [5.708, 8.462, 19.799], [3.991, 5.78, 16.511], [7.459, 4.611, 20.273], [9.157, 0.789, 22.13], [2.217, 8.394, 19.774], [5.655, 8.762, 21.933], [7.371, 0.592, 18.563], [9.139, 6.921, 18.213], [5.658, 6.04, 22.128], [0.44, 2.16, 20.485], [7.404, 8.811, 23.893], [5.419, 1.788, 14.576], [7.407, 3.562, 23.894], [2.204, 6.853, 18.415], [0.404, 3.561, 23.891], [0.407, 4.929, 22.418], [9.158, 7.514, 23.521], [9.158, 6.041, 22.13], [2.269, 8.85, 14.68], [9.14, 3.227, 19.879], [9.65, 0.202, 12.658], [0.215, 0.451, 15.314], [2.285, 5.529, 13.822], [5.629, 1.811, 18.249], [7.577, 6.675, 13.468], [7.389, 7.288, 19.992], [8.887, 9.723, 15.886], [5.873, 6.871, 16.017], [2.564, 4.306, 15.968], [9.158, 4.386, 18.279], [6.165, 3.117, 16.409], [7.105, 8.564, 15.859], [8.077, 0.093, 13.893], [4.015, 7.336, 20.033], [8.651, 3.968, 12.507], [0.799, 5.655, 16.315], [6.954, 4.898, 12.979], [4.871, 10.183, 12.897], [5.662, 4.429, 18.406], [5.413, 9.962, 14.95], [8.445, 8.46, 11.607], [9.475, 1.446, 18.677], [1.013, 7.252, 14.739]]}, "run_times": ["melt and quench of 2 cells with the learned potential PET-MAD, 64 runs (167 atoms): 2,553 to 7,236 s each on 4 vCPUs (AMD EPYC, Intel Xeon).", "r²SCAN relaxation, 128 runs (167 atoms): 514 to 8,829 s each on 16 vCPUs (AMD EPYC, Intel Xeon).", "HSE06 single point, 4 runs (167 atoms): 463 to 1,348 s each on 16 vCPUs (AMD EPYC, Intel Xeon)."]}